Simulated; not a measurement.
{"formula": "Sc3MnRh4", "space_group": "R-3m", "property": "optical response and colour of a metal", "method": {"name": "r²SCAN", "program": "dft", "known_error": "In our tests on 21 metals, its reflectance near 633 nm missed the measured one by 4 percentage points in the median, but by 19 to 28 in copper, TiN and AuAl₂, and in an earlier test by 38 in VN."}, "notes": ["The spectrum is that of independent particles, without local fields or spin–orbit coupling. The free electrons' damping isn't calculated, but taken as 0.1 eV. The transitions between bands are smeared by 0.1 eV, and their lifetimes, which would smooth peaks and dips, are left out.", "A reflectance is a flat surface's at normal incidence, and the colour is that of its mirror reflection in daylight. They and ε are means over polarisations. The film is free-standing and has that mean ε, and the sunlight is AM1.5G. The sphere is far smaller than the wavelength, and a value for a range is a mean over photon energy. The dip is the lowest clear local minimum from 390 to 750 nm, and its place is only rough.", "These are the figures of the magnetic order that is given, and can change much with that order. The plasma energy and colour can be far off if the moments are false.", "The lowest plasmon is taken as the first energy at which ε₁ rises through zero with an ε₂ under 2, or under 5 if that zero is sharp. The strongest peak of energy loss can lie far higher. Over 8 eV ε₁ often grazes zero, so the plasmon can be many eV wide, and another zero could have counted. Its energy hasn't been tested against measurement.", "The remaining notes are on the crystal's structure and ground state.", "r²SCAN can give a metal moments that are too large, or that the real one lacks, and can choose the wrong order."], "values": {"unscreened_plasma_energy_of_free_electrons_eV": 4.23, "least_unscreened_plasma_energy_over_polarisations_eV": 4.14, "polarisation_of_plasmon_and_onset": "none, as they are those of the mean ε", "lowest_plasmon_eV": 10.39, "interband_onset_eV": null, "reflectance_percent": {"450 nm": 38, "550 nm": 48, "633 nm": 57, "650 nm": 59}, "permittivity_at_633_nm": {"ε1": -5.4, "ε2": 15}, "dip_in_reflectance": {"wavelength_nm": 410, "reflectance_percent": 35}, "interband_ε2": {"0.5 eV": 41, "0.75 eV": 55, "1 eV": 48, "1.25 eV": 37, "1.5 eV": 26, "2 eV": 14, "3 eV": 9.3, "5 eV": 14}, "plasmonic_quality_−ε1/ε2_at_633_nm": 0.37, "colour_CIELAB": {"L*": 75, "a*": 4, "b*": 12, "C*": 12}, "sunlight_absorbed_by_an_opaque_piece_percent": 42, "daylight_through_a_10_nm_film_percent": 35, "width_of_hyperbolic_range_eV": 0.0, "absorption_of_a_small_sphere_in_water_um2_per_um3": {"400 to 700 nm": 19, "700 to 1350 nm": 4.7}, "mean_interband_ε2_from_800_to_2500_nm": 43}, "structure": {"cell": {"a": 4.477, "c": 21.95}, "sites": [["Sc", "3a", 0, 0, 0], ["Sc", "6c", 0, 0, 0.246], ["Mn", "3b", 0, 0, 0.5], ["Rh", "6c", 0, 0, 0.1246], ["Rh", "6c", 0, 0, 0.3755]], "relaxed_in": "r²SCAN", "starting_structure": "a guess, made by putting other elements into another crystal's structure, and relaxing or resizing it with learned potentials"}, "ground_state": {"method": "r²SCAN", "program": "dft", "energy_above_hull_meV_per_atom": 3, "magnetic_order": "ferromagnetic"}, "notes_on_the_results": {"notes": ["The free electrons' plasma energy is 4.23 eV (4.3 across c and 4.1 along c). The mean ε₁ first rises through zero at 0.61 eV, but with an ε₂ of 54 that is too damped to count as a plasmon. The lowest zero that is sharp, or has little loss, is the plasmon at 10.39 eV.", "Up to 8 eV, the mean ε₂ of the transitions between bands has local peaks of 54 at 0.8 eV and 20 at 4.4 eV. It is already over 1 at 0.3 eV, the lowest energy that is looked at, so no onset is given. A clear window, in which it stays under 1 just above the plasmon, is looked for only where the plasmon lies under 5 eV.", "Between 0.5 and 5 eV, a small sphere of it in water absorbs with its most prominent peak at 2.44 eV, where its cross-section for each volume is 22 μm² per μm³ and ε is 0.49 + 10i for the polarisation that absorbs most. By 5 eV that cross-section has risen further, to 37. The sphere's plasmon needs ε₁ near −3.5 and a small ε₂.", "From 0.69 eV to 0.99 eV, ε₁ is negative for one polarisation and positive for another, and that is the widest of several such stretches. But to count as hyperbolic it has to be larger in size than ε₂ in both, and no such range is 0.05 eV wide. Within that stretch it comes nearest at 0.82 eV, where ε is −4.7 + 56i across c and 4.9 + 56i along c."]}, "run_times": {"this_property": ["r²SCAN single point with independent-particle optics (8 atoms, 864 k-points, 140 bands, k·p interpolation between the k-points, spin-polarised): 62 s on 16 vCPUs (AMD EPYC)."]}}